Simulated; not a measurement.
{"formula": "NdRhH6", "space_group": "R-3m", "property": "orbital make-up of the electronic states", "method": {"name": "r²SCAN, with Löwdin's projections of the states", "program": "our DFT code", "known_error": "In our tests on 61 crystals, our DFT code and VASP agreed within 0.05 eV on a centre and 1 point on a share nine times in ten, but another choice of orbitals often changes a share by 10 to 60% of itself, and typically moves a centre by 0.1 eV, or by 0.3 for an early metal's d and 0.7 for a metal's p."}, "notes": ["Our DFT code projects the states on free atoms' orbitals, made orthogonal by Löwdin's method, and our own script averages over energy, so counts and shares are approximate.", "A shell's centre is the mean energy of the middle 80% of its filled states, over all its element's atoms, and its marks are the means around their 10% and 90% points. Its count includes its share of the bonds, so a formally empty shell has one too.", "Energies are from the valence-band top, and states are counted down to −12 eV, or −17 for Nd 5d. A shell may have gaps between its marks, so its centre is a mean and needn't be a level. Weight in a distant band can pull a mark far out, and the centre too.", "The shares of the highest filled and the lowest empty state are means over any states that are degenerate with them. Those within 0.3 eV can differ, since a flatter band nearby can outweigh that state.", "The rest of the states lies in shells that aren't named, such as most elements' outer s, or in no orbital, as between the atoms. Most metals' empty p shells aren't projected on, so their neighbours' counts and shares take in part of that weight.", "The d shell of Nd is wide enough to take in part of the neighbours' states, so its weight in the filled states can be too high.", "The remaining notes are on the crystal's structure and ground state.", "Nd is calculated as trivalent, with its 4f electrons held in the core, so their moment and levels are left out. Its PAW file is pslibrary's, regenerated with an added f projector that was set by agreement with VASP.", "The gap in r²SCAN is typically 20 to 30% too narrow, by our tests."], "values": {"filled_shells": {"Nd 5d": {"electrons_per_atom": 1.7, "centre_eV": -3.1, "lower_mark_eV": -5.7, "upper_mark_eV": -1.5}, "Rh 4d": {"electrons_per_atom": 8.2, "centre_eV": -2.54, "lower_mark_eV": -5.5, "upper_mark_eV": -1.3}, "H 1s": {"electrons_per_atom": 1.1, "centre_eV": -3.57, "lower_mark_eV": -6.2, "upper_mark_eV": -1.2}}, "shares_within_0.3_eV_of_the_valence_band_top_percent": {"H 1s": 88, "Rh 4d": 5, "Nd 5d": 4, "the rest": 4}, "shares_within_0.3_eV_of_the_conduction_band_bottom_percent": {"Nd 5d": 44, "Rh 4d": 41, "H 1s": 14, "the rest": 2}, "shares_of_the_highest_filled_state_percent": {"H 1s": 96, "the rest": 4}, "shares_of_the_lowest_empty_state_percent": {"Rh 4d": 47, "Nd 5d": 43, "H 1s": 10, "the rest": 1}}, "structure": {"cell": {"a": 4.566, "c": 11.765}, "sites": [["Nd", "3a", 0, 0, 0], ["Rh", "3b", 0, 0, 0.5], ["H", "18h", 0.161, 0.839, 0.2435]], "relaxed_in": "r²SCAN", "starting_structure": "a calculated one from the Alexandria database"}, "ground_state": {"method": "r²SCAN", "program": "our DFT code", "energy_above_hull_meV_per_atom": 0, "magnetic_order_without_4f_moments": "none"}, "run_times": {"this_property": ["Our DFT code, r²SCAN single point with density of states (8 atoms, 7×7×7 k-mesh, 15×15×15 k-mesh for the density of states): 7 s on 16 vCPUs (Intel Xeon)."]}}